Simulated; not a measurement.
{"formula": "C8H4N2", "space_group": "P2_1/c", "property": "orbital make-up of the electronic states", "method": {"name": "r²SCAN+rVV10, with Löwdin's projections of the states", "program": "our DFT code", "known_error": "In our tests on 61 crystals, our DFT code and VASP agreed within 0.05 eV on a centre and 1 point on a share nine times in ten, but another choice of orbitals often changes a share by 10 to 60% of itself, and typically moves a centre by 0.1 eV, or by 0.3 for an early metal's d and 0.7 for a metal's p."}, "notes": ["Our DFT code projects the states on free atoms' orbitals, made orthogonal by Löwdin's method, and our own script averages over energy, so counts and shares are approximate.", "A shell's centre is the mean energy of the middle 80% of its filled states, over all its element's atoms, and its marks are the means around their 10% and 90% points. Its count includes its share of the bonds, so a formally empty shell has one too.", "What a shell has below the lowest energy that is counted, as in the 2s bands of N, O and F, is left out, so its count can be short.", "Energies are from the valence-band top, and states are counted down to −12 eV. A shell may have gaps between its marks, so its centre is a mean and needn't be a level. Weight in a distant band can pull a mark far out, and the centre too.", "The shares of the highest filled and the lowest empty state are means over any states that are degenerate with them. Those within 0.3 eV can differ, since a flatter band nearby can outweigh that state.", "The rest of the states lies in shells that aren't named, such as most elements' outer s, or in no orbital, as between the atoms.", "The remaining notes are on the crystal's structure and ground state.", "In a crystal of molecules, the gap in r²SCAN+rVV10 was typically 35 to 45% narrower than by G₀W₀ in our tests."], "structure": {"cell": {"a": 3.744, "b": 7.087, "c": 11.609, "beta": 100.05}, "sites": [["C", "4e", -0.0115, 0.0382, 0.1176], ["C", "4e", 0.1394, 0.1329, 0.9298], ["C", "4e", 0.1276, 0.1705, 0.0475], ["C", "4e", 0.2667, 0.1559, 0.5982], ["H", "4e", -0.02, 0.0695, 0.2082], ["H", "4e", 0.2535, 0.2363, 0.878], ["N", "4e", 0.3838, 0.0165, 0.6409]], "relaxed_in": "r²SCAN+rVV10", "starting_structure": "a measured one from the Crystallography Open Database"}, "values": {"filled_shells": {"C 2p": {"electrons_per_atom": 2.7, "centre_eV": -4.34, "lower_mark_eV": -9.4, "upper_mark_eV": -0.7}, "H 1s": {"electrons_per_atom": 0.7, "centre_eV": -5.27, "lower_mark_eV": -9.1, "upper_mark_eV": -2.7}, "N 2p": {"electrons_per_atom": 3.5, "centre_eV": -2.61, "lower_mark_eV": -3.9, "upper_mark_eV": -1.3}}, "shares_within_0.3_eV_of_the_valence_band_top_percent": {"C 2p": 77, "N 2p": 22, "the rest": 1}, "shares_within_0.3_eV_of_the_conduction_band_bottom_percent": {"C 2p": 73, "N 2p": 24, "the rest": 3}, "shares_of_the_highest_filled_state_percent": {"C 2p": 79, "N 2p": 21}, "shares_of_the_lowest_empty_state_percent": {"C 2p": 75, "N 2p": 23, "the rest": 3}}, "ground_state": {"method": "r²SCAN+rVV10", "program": "our DFT code", "energy_above_hull_meV_per_atom": 314, "magnetic_order": "none"}, "notes_on_the_results": {"notes": ["The remaining notes are on the crystal's structure and ground state.", "Its volume ends 8% smaller than in the measured structure from which it began. The calculation leaves out thermal and zero-point expansion."]}, "run_times": {"this_property": ["Our DFT code, r²SCAN+rVV10 single point with density of states (28 atoms, 84 k-points, 600-point k-mesh for the density of states): 54 s on 16 vCPUs (Intel Xeon)."]}}